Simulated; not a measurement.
{"formula": "WRu7", "space_group": "P-6m2", "property": "shifts of the vibrations at Γ with pressure", "method": {"name": "harmonic modes at Γ, from force constants by perturbation theory in r²SCAN, in cells with 2% less and more volume, with the shape and atoms relaxed", "program": "The DFT code, with our own scripts for the modes and their slopes", "known_error": "In our only test on a metal, Sb, the slope was nearly twice the measured one, while in 14 insulators without moments, half of 62 measured slopes, all under 10 cm⁻¹ per GPa, were met within 0.4."}, "notes": ["A Grüneisen parameter is −d ln ν/d ln V, and a slope is that times the frequency over the bulk modulus, both at zero pressure and 0 K.", "In our tests, two codes' Grüneisen parameters differed by up to 0.15 for lines above 170 cm⁻¹, and mostly by up to 0.4 for those from 90 to 150, and none under 90 was compared. For a line near 90 cm⁻¹ that pressure softens fast, they were −5.9 and −4.4.", "The k-points can move a metal's low modes far: in our tests a denser mesh raised one by half in one metal, and made a large imaginary one real in another.", "The values leave out spin–orbit coupling."], "caution": "Some of these results are doubtful; see the notes after them.", "structure": {"cell": {"a": 5.44, "c": 4.299}, "sites": [["W", "1a", 0, 0, 0], ["Ru", "1d", "1/3", "2/3", 0.5], ["Ru", "3j", 0.4966, 0.5034, 0], ["Ru", "3k", 0.8309, 0.1691, 0.5]], "relaxed_in": "r²SCAN", "starting_structure": "an ordered model of a disordered alloy, made by putting other elements into a structure from the Materials Project or the Crystallography Open Database and relaxing it with the learned potential PET-OMat"}, "values": {"highest_mode_slope_cm-1_per_GPa": 2.0, "highest_mode_gruneisen_parameter": 2.78, "least_gruneisen_parameter_of_modes_from_50_cm-1": 1.9, "modes": [{"frequency_cm-1": 120, "symmetry": "E′", "allowed_in": "Raman and infrared", "gruneisen_parameter": 2.2, "slope_cm-1_per_GPa": 0.8, "kinetic_energy_and_motion": "Ru 59%, W 41%"}, {"frequency_cm-1": 128, "symmetry": "A2′", "allowed_in": "neither Raman nor infrared", "gruneisen_parameter": 2.3, "slope_cm-1_per_GPa": 0.9, "kinetic_energy_and_motion": "Ru 100%"}, {"frequency_cm-1": 133, "symmetry": "A2″", "allowed_in": "infrared", "gruneisen_parameter": 2.5, "slope_cm-1_per_GPa": 1.0, "kinetic_energy_and_motion": "W 75%, Ru 25%"}, {"frequency_cm-1": 161, "symmetry": "E″", "allowed_in": "Raman", "gruneisen_parameter": 1.9, "slope_cm-1_per_GPa": 0.9, "kinetic_energy_and_motion": "Ru 100%"}, {"frequency_cm-1": 170, "symmetry": "E′", "allowed_in": "Raman and infrared", "gruneisen_parameter": 2.27, "slope_cm-1_per_GPa": 1.1, "kinetic_energy_and_motion": "Ru 71%, W 29%"}, {"frequency_cm-1": 178, "symmetry": "E′", "allowed_in": "Raman and infrared", "gruneisen_parameter": 3.32, "slope_cm-1_per_GPa": 1.8, "kinetic_energy_and_motion": "Ru 99%"}, {"frequency_cm-1": 184, "symmetry": "E″", "allowed_in": "Raman", "gruneisen_parameter": 2.83, "slope_cm-1_per_GPa": 1.6, "kinetic_energy_and_motion": "Ru 100%"}, {"frequency_cm-1": 197, "symmetry": "A2′", "allowed_in": "neither Raman nor infrared", "gruneisen_parameter": 2.05, "slope_cm-1_per_GPa": 1.2, "kinetic_energy_and_motion": "Ru 100%"}, {"frequency_cm-1": 199, "symmetry": "A2″", "allowed_in": "infrared", "gruneisen_parameter": 2.11, "slope_cm-1_per_GPa": 1.3, "kinetic_energy_and_motion": "Ru 98%"}, {"frequency_cm-1": 201, "symmetry": "E′", "allowed_in": "Raman and infrared", "gruneisen_parameter": 2.45, "slope_cm-1_per_GPa": 1.5, "kinetic_energy_and_motion": "Ru 91%"}, {"frequency_cm-1": 216, "symmetry": "A1′", "allowed_in": "Raman", "gruneisen_parameter": 2.87, "slope_cm-1_per_GPa": 1.9, "kinetic_energy_and_motion": "Ru 100%"}, {"frequency_cm-1": 226, "symmetry": "E′", "allowed_in": "Raman and infrared", "gruneisen_parameter": 1.93, "slope_cm-1_per_GPa": 1.3, "kinetic_energy_and_motion": "Ru 100%"}, {"frequency_cm-1": 234, "symmetry": "A1′", "allowed_in": "Raman", "gruneisen_parameter": 2.64, "slope_cm-1_per_GPa": 1.9, "kinetic_energy_and_motion": "Ru 100%"}, {"frequency_cm-1": 245, "symmetry": "A2″", "allowed_in": "infrared", "gruneisen_parameter": 2.78, "slope_cm-1_per_GPa": 2.0, "kinetic_energy_and_motion": "Ru 98%"}], "bulk_modulus_GPa": 334, "percent_change_of_axes_for_1_percent_of_volume": {"a": 0.35, "c": 0.3}}, "ground_state": {"method": "r²SCAN", "program": "dft", "energy_above_hull_meV_per_atom": 0, "magnetic_order": "none"}, "notes_on_the_results": {"notes": ["If it's really a metal, free electrons largely hide the infrared lines.", "A separate calculation of its harmonic spectrum, by frozen waves, found no imaginary mode at its own wavevectors."]}, "run_times": {"this_property": ["r²SCAN relaxation in a fixed cell, 5 runs (8 atoms, 972 k-points): from 8 s (1 step) to 19 s (3 steps) on 16 vCPUs (AMD EPYC), summing to 66 s.", "r²SCAN DFPT Γ-point phonons with their ground state, 3 runs (8 atoms, 972 k-points): 10 to 12 min each on 16 vCPUs (AMD EPYC), summing to 32 min.", "Together these used 8.9 vCPU-hours."]}}